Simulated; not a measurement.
{"formula": "Na2AuBi", "space_group": "Cmcm", "property": "dielectric response", "method": {"name": "r²SCAN perturbation theory for the field, and r²SCAN+rVV10 finite displacements for the vibrations, at 0 K", "program": "dft"}, "notes": ["In our tests on crystals that have gaps under 1.5 eV and no Pb or Bi, the electronic permittivity was up to 40% off.", "The indices and the reflectance, at normal incidence, hold well below the gap and above the vibrations, and the polarisability is by Clausius and Mossotti's relation. A single permittivity is a mean over directions, and the single index and the reflectance follow from the mean electronic permittivity. The principal indices are listed lowest first, and the birefringence is their spread.", "Tensors have x along a and y in the plane of a and b, and a Born tensor is that of the atom at its site's listed position, with a row for each direction of the field.", "The listed frequencies are harmonic, at Γ and transverse, with each degenerate set given once. Stability away from Γ wasn't calculated.", "The remaining notes are on the crystal's structure and ground state.", "The ground state's two gaps alone don't show whether spin–orbit coupling has inverted the bands.", "Without spin–orbit coupling, the gap in r²SCAN+rVV10 of a compound of Pb, Bi or Po can be far wider than the real one, as it is in PbTe and Bi₂Te₃.", "With spin–orbit coupling a gap in r²SCAN+rVV10 is usually too narrow, unless the bands are inverted, so it needn't be nearer the real one than the gap without."], "caution": "Some of these results are doubtful; see the notes after them.", "values": {"static_permittivity": 26.1, "electronic_permittivity": 18.2, "ionic_permittivity": 7.91, "refractive_index": 4.27, "principal_refractive_indices": [2.853, 4.38, 5.222], "birefringence": 2.369, "reflectance_below_the_gap": 0.385, "electronic_polarisability_Å3_per_formula_unit": 21.1, "static_permittivity_tensor": [[12.8, 0, 0], [0, 31.0, 0], [0, 0, 34.6]], "electronic_permittivity_tensor": [[8.14, 0, 0], [0, 19.2, 0], [0, 0, 27.3]], "born_charges_e": [{"site": "Na", "mean": 1.17, "tensor": [[1.23, -0.1, 0], [0.22, 1.16, 0], [0, 0, 1.12]]}, {"site": "Au", "mean": 0.55, "tensor": [[-0.79, 0, 0], [0, 1.53, -0.07], [0, -2.86, 0.9]]}, {"site": "Bi", "mean": -2.88, "tensor": [[-1.66, 0, 0], [0, -3.85, 0], [0, 0, -3.14]]}], "infrared_active_frequencies_cm-1": [42, 45, 74, 87, 97, 102, 123, 151, 170, 186], "permittivity_that_each_adds": [0.2, 0.41, 1.38, 2.28, 0.43, 0.55, 1.81, 0.14, 0.58, 0.12], "other_optical_frequencies_cm-1": [40, 57, 71, 80, 87, 106, 109, 149, 167, 171, 194], "highest_polar_longitudinal_frequency_cm-1": 189}, "structure": {"cell": {"a": 9.35, "b": 7.644, "c": 5.822}, "sites": [["Na", "8g", 0.1798, 0.3265, 0.25], ["Au", "4a", 0, 0, 0], ["Bi", "4c", 0, 0.6913, 0.25]], "relaxed_in": "r²SCAN+rVV10", "starting_structure": "a calculated one from the Materials Project"}, "ground_state": {"method": "r²SCAN+rVV10", "program": "dft", "energy_above_hull_meV_per_atom": 0, "magnetic_order": "none"}, "notes_on_the_results": {"notes": ["The least direct gap is only 0.58 eV in r²SCAN+rVV10, whose gaps are usually too narrow, and spin–orbit coupling is left out, so the electronic permittivity and the figures that follow from it may be far off.", "Of the 7.91 that the ions add to the mean permittivity, 2.28 comes from the vibration at 87 cm⁻¹ (kinetic energy 88% Na), 1.81 from that at 123 cm⁻¹ (46% Au, 32% Bi and 22% Na) and 1.38 from that at 74 cm⁻¹ (73% Au and 23% Bi). The lowest vibration that adds 0.1 or more is at 42 cm⁻¹ (77% Au and 22% Bi), and adds 0.20. The polar vibrations' mean frequency, weighted by what each adds and taken over inverse squares, is 84 cm⁻¹.", "The lowest optical vibration's kinetic energy is 98% Au, and the highest one's 95% Na.", "Spin–orbit coupling more than halves the gap in r²SCAN+rVV10, so these values, which leave it out, may be far off.", "The structure's symmetry forbids piezoelectricity.", "The remaining notes are on the crystal's structure and ground state.", "Learned potentials relaxed some other structures of this formula and put them higher, and DFT didn't calculate them, so one may still be lower."], "on_the_method": {"known_error": "In our tests against measurements, in r²SCAN, electronic permittivities over 5, in transition metals' compounds, were typically 16% too high (12 crystals), and static ones from 20 to 40 were 16% off (20, mostly measured at room temperature)."}}, "run_times": {"this_property": ["r²SCAN+rVV10 finite-difference Γ-point phonons with their ground state (8 atoms, 180 k-points): 2.4 min on 16 vCPUs (Intel Xeon).", "r²SCAN DFPT permittivity and Born charges with their ground state (8 atoms, 180 k-points, 2,880-point k-mesh for the density and further k-points of its own for the field's response): 2.2 min on 16 vCPUs (AMD EPYC).", "Together these used 73 vCPU-minutes."]}}